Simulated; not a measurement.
{"formula": "TbB2C2", "space_group": "P4/mbm", "property": "optical response and colour of a metal", "method": {"name": "r²SCAN", "program": "our DFT code", "known_error": "In our tests on 21 metals, its reflectance near 633 nm missed the measured one by 4 percentage points in the median, but by 19 to 28 in copper, TiN and AuAl₂, and in an earlier test by 38 in VN."}, "notes": ["The spectrum is that of independent particles, without local fields or spin–orbit coupling. The free electrons' damping isn't calculated, but taken as 0.1 eV. The transitions between bands are smeared by 0.1 eV, and their lifetimes, which would smooth peaks and dips, are left out.", "A reflectance is a flat surface's at normal incidence, and the colour is that of its mirror reflection in daylight. They and ε are means over polarisations. The film is free-standing and has that mean ε, and the sunlight is AM1.5G. The sphere is far smaller than the wavelength, and a value for a range is a mean over photon energy. The dip is the lowest clear local minimum from 390 to 750 nm, and its place is only rough.", "The 4f electrons of Tb are held in the core, so every transition from or to them is missing.", "The lowest plasmon is taken as the first energy at which ε₁ rises through zero with an ε₂ under 2, or under 5 if that zero is sharp. The strongest peak of energy loss can lie far higher.", "The remaining notes are on the crystal's structure and ground state.", "Tb is calculated as trivalent, with its 4f electrons held in the core, so their moment and levels are left out. Its PAW file is pslibrary's, regenerated with an added f projector that was set by agreement with VASP."], "structure": {"cell": {"a": 5.339, "c": 3.598}, "sites": [["Tb", "2a", 0, 0, 0], ["B", "4h", 0.1366, 0.6366, 0.5], ["C", "4h", 0.3381, 0.8381, 0.5]], "relaxed_in": "r²SCAN", "starting_structure": "a measured one from the Crystallography Open Database"}, "values": {"unscreened_plasma_energy_of_free_electrons_eV": 5.28, "polarisation_of_plasmon_and_onset": "none, as they are those of the mean ε", "lowest_plasmon_eV": 1.67, "interband_onset_eV": null, "width_of_clear_window_above_plasmon_eV": 0.0, "reflectance_percent": {"450 nm": 20, "550 nm": 21, "633 nm": 44, "650 nm": 46}, "permittivity_at_633_nm": {"ε1": -0.17, "ε2": 6.3}, "dip_in_reflectance": {"wavelength_nm": 440, "reflectance_percent": 20}, "interband_ε2": {"0.5 eV": 16, "0.75 eV": 15, "1 eV": 4.7, "1.25 eV": 2.3, "1.5 eV": 1.3, "2 eV": 5.3, "3 eV": 4.6, "5 eV": 4.7}, "plasmonic_quality_−ε1/ε2_at_633_nm": 0.03, "colour_CIELAB": {"L*": 58, "a*": 18, "b*": 9, "C*": 20}, "sunlight_absorbed_by_an_opaque_piece_percent": 48, "daylight_through_a_10_nm_film_percent": 66, "width_of_hyperbolic_range_eV": 0.13, "absorption_of_a_small_sphere_in_water_um2_per_um3": {"400 to 700 nm": 24, "700 to 1350 nm": 15}, "mean_interband_ε2_from_800_to_2500_nm": 7.5}, "ground_state": {"method": "r²SCAN", "program": "our DFT code", "energy_above_hull_meV_per_atom": 0, "magnetic_order_without_4f_moments": "none"}, "notes_on_the_results": {"notes": ["With the transitions between bands, the lowest plasmon lies at 1.67 eV, where the mean ε₁ rises through zero and ε₂, with the free electrons' part, is 2.8. With such a loss a zero counts only if its width is under a fifth of its energy, and this one's width is 0.24 eV, which depends on the assumed damping. By axis, the lowest plasmons are: 1.54 eV across c and none under 8 eV (a zero at 2.21 eV is too damped) along c.", "Up to 8 eV, the mean ε₂ of the transitions between bands has local peaks of 19 at 0.6 eV, 6.2 at 1.9 eV and 6.8 at 4.2 eV. It is already over 1 at 0.3 eV, the lowest energy that is looked at, so no onset is given. It is over 1 at the plasmon, so no clear window, in which it would stay under 1, opens there.", "At 633 nm, by axis, ε is 1.2 + 8.4i across c and −2.8 + 2.0i along c. Depending on the polarisation, it reflects 37% across c and 60% along c, a contrast of 23 points.", "Between 0.5 and 5 eV, a small sphere of it in water absorbs with its most prominent peak at 1.42 eV, where its cross-section for each volume is 58 μm² per μm³ and ε is −3.4 + 1.8i for the polarisation that absorbs most. The sphere's plasmon needs ε₁ near −3.5 and a small ε₂.", "From 1.61 eV to 1.74 eV the crystal is hyperbolic: ε₁ is negative for one polarisation and positive for another, and in both larger in size than ε₂. The loss matters least at 1.68 eV, where ε is 4.0 + 3.2i across c and −7.5 + 2.2i along c. Its lower end is set by the positive ε₁, and just beyond it ε is 1.7 + 1.9i across c. Its upper end is set by the positive ε₁, and just beyond it ε is 5.1 + 5.3i across c."]}, "run_times": {"this_property": ["Our DFT code, r²SCAN single point with independent-particle optics (10 atoms, 588 k-points, 45 empty bands): 3.3 min on 4 vCPUs (AMD EPYC)."]}}